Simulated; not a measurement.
{"formula": "YMgFe", "space_group": "C2/m", "property": "magnetocrystalline anisotropy and orbital moments", "method": {"name": "r²SCAN with spin–orbit coupling, in the projected form, by second variation, summed by tetrahedra", "program": "dft", "known_error": "On 20 ferromagnetic metals in our tests, given their measured structures and orders, it had the measured easy direction for 16 and the anisotropy constant within a factor of two for 10, but another order can reverse its sign. r²SCAN has no unique form for spins that can tilt. On 60 random magnets with small cells, in the DFT code but with smearing, older PAW data and coarser k-meshes, the spin–orbit part in its multicollinear form, which we trust less, differed from the projected form's by a median of 21%, and had the other sign for 6. In the projected form, second variation came within 10% of self-consistent runs for 56 of the 58 of those that had both."}, "notes": ["These values belong to the calculated collinear order, which may well not be the real one, and another order would have others.", "The anisotropy field is 2K/M, the magnetic hardness is √(K/μ₀M²), and the bound on the energy product is for a coercivity as large as that field.", "The anisotropy is for 0 K, and includes the dipolar energy. We haven't tested the orbital moments against measurements.", "The remaining notes are on the crystal's structure and ground state.", "r²SCAN puts the magnetic metals Cr, Fe and Co too low in energy beside many of their compounds, so one that has been made can seem unstable, most of all where that element is among its competing phases.", "r²SCAN can give a metal moments that are too large, or that the real one lacks, and can choose the wrong order."], "values": {"anisotropy_constant_MJ_per_m3": 0.071, "anisotropy_energy_meV_per_magnetic_atom": 0.03, "easy_axis": "[−0.36 0 1]", "hard_axis": "[0.47 0 1]", "direction_is_clear_of_the_k_point_error": true, "anisotropy_field_T": 0.52, "magnetic_hardness_parameter": 0.88, "bound_on_the_energy_product_kJ_per_m3": 23, "spin_magnetisation_T": 0.34, "orbital_moments_μB": {"spins along [−0.36 0 1]": {"Y": -0.003, "Fe": 0.054}, "spins along b": {"Y": -0.009, "Fe": 0.052}}}, "structure": {"cell": {"a": 13.077, "b": 3.782, "c": 5.483, "beta": 98.05}, "sites": [["Y", "4i", 0.1343, 0, 0.3292], ["Mg", "4i", 0.4182, 0, 0.1924], ["Fe", "4i", 0.2301, 0, 0.8738]], "relaxed_in": "r²SCAN", "starting_structure": "a calculated one from the Alexandria database"}, "ground_state": {"method": "r²SCAN", "program": "dft", "energy_above_hull_meV_per_atom": 157, "magnetic_order": "ferromagnetic"}, "notes_on_the_results": {"notes": ["Spin–orbit coupling is added to the collinear state by second variation. In r²SCAN the spin moments within atomic spheres are Y −0.19, Fe 2.49 μB.", "The easiest direction is [−0.36 0 1]. Spins along b cost 0.0296 meV per magnetic atom more, and along [0.47 0 1], the hardest, 0.2123. The barrier between the first two is K = 0.071 MJ/m³, to within about 0.008 from the k-points and how they are summed.", "In meV per magnetic atom, the energy along b less that along [−0.36 0 1] is made of +0.078 from spin–orbit coupling in second variation with smearing, +0.004 from removing the smearing and −0.052 from the dipolar fields between the atoms (without a sample's shape). Half the change in each element's spin–orbit energy is Y +0.039, Mg −0.002, Fe +0.040. That splits what two elements cause together equally between them, and would add up to the first part if second order were exact.", "Orbital moments are means over a site's atoms, projected on orthogonalised (Löwdin) atomic orbitals, in second variation, and positive where parallel to the atom's spin.", "The dipolar part is summed over the spin density of the run without spin–orbit coupling. It leaves out each atom's field on itself, taking an atom to be all the points that lie nearest to it. With touching spheres as the atoms, it would be −0.056 meV per magnetic atom, in place of −0.052.", "In its projected form, r²SCAN sees the spin density only along the direction that is being tested, so a tilt of the spins away from that direction has no exchange field.", "The finest k-mesh has 3,072 points. The directions' energies are summed on it by tetrahedra, which have no smearing but converge more slowly with the k-mesh. The density, the spin and orbital moments and the elements' shares have a Gaussian smearing of 0.1 eV. The PAW data and the cutoff, of 561 eV, are the defaults of the DFT code."]}, "run_times": {"this_property": ["r²SCAN single point (6 atoms, 384 k-points, spin-polarised): 54 s on 4 vCPUs (Intel Xeon).", "NumPy and SciPy, dipolar sum over the spin density: 5 s on 4 vCPUs (Intel Xeon).", "r²SCAN single point with force-theorem magnetic anisotropy, continued from the converged state (6 atoms, 384 k-points, 3,072-point k-mesh for the non-self-consistent bands, spin-polarised): 11 min on 4 vCPUs (Intel Xeon).", "Together these used 47 vCPU-minutes."]}}